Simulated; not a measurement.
{"formula": "KCu4(AsO4)3", "space_group": "C2/c", "property": "magnetic ground state among collinear orders", "method": {"name": "r²SCAN", "program": "dft", "known_error": "On insulators without a U in our tests, it told rightly whether a magnet has a net moment or is an antiferromagnet in 124 of 135, missed measured ordered moments by 0.4 μB on average, and gave an order to 9 of 22 that really have none. Its competing phases and elements may have used any of our builds. Put on one zero, their energies agreed within 0.13 meV per atom in nine of ten, but about one magnetic run in fifty ended in another state."}, "notes": ["The moments are spins alone, and a site's is that within a sphere whose radius is about 0.4 of its atom's shortest bond.", "A label such as Cu1 counts that element's sites, in the structure's order."], "caution": "Some of these results are doubtful; see the notes after them.", "values": {"magnetic_order": "antiferromagnetic", "kind_of_order_is_decided_in_this_method": true, "net_moment_μB_per_formula_unit": 0.0, "site_moments_μB": {"Cu1": [0.62, -0.62], "Cu2": [0.7, -0.7], "Cu3": [0.68, -0.68], "O1": [0.04, -0.04], "O4": [0.04, -0.04], "O5": [0.05, -0.05], "O6": [0.06, -0.06]}, "list_of_orders": [{"order": "the ground state's order (spins opposed in all of the Cu1–Cu2 pairs at 2.97 Å, none of the Cu3–Cu3 pairs at 3.39 Å, all of the Cu2–Cu3 pairs at 3.49 Å and all of the Cu1–Cu3 pairs at 3.62 Å)", "energy_meV_per_magnetic_atom": -41}, {"order": "spins opposed in all of the Cu1–Cu2 pairs at 2.97 Å, all of the Cu3–Cu3 pairs at 3.39 Å, all of the Cu2–Cu3 pairs at 3.49 Å and all of the Cu1–Cu3 pairs at 3.62 Å", "energy_meV_per_magnetic_atom": -38}, {"order": "spins opposed in all of the Cu1–Cu2 pairs at 2.97 Å, none of the Cu3–Cu3 pairs at 3.39 Å, half of the Cu2–Cu3 pairs at 3.49 Å and all of the Cu1–Cu3 pairs at 3.62 Å", "energy_meV_per_magnetic_atom": -37}, {"order": "parallel spins", "energy_meV_per_magnetic_atom": 0}]}, "structure": {"cell": {"a": 12.295, "b": 12.421, "c": 7.425, "beta": 118.83}, "sites": [["K", "4e", 0, 0.0116, 0.25], ["Cu", "4e", 0, 0.4958, 0.25], ["Cu", "4e", 0, 0.7373, 0.25], ["Cu", "8f", 0.2247, 0.1568, 0.6434], ["As", "4e", 0, 0.2762, 0.25], ["As", "8f", 0.2328, 0.1195, 0.1237], ["O", "8f", 0.0479, 0.2022, 0.4645], ["O", "8f", 0.1015, 0.3768, 0.2583], ["O", "8f", 0.1144, 0.3862, 0.8231], ["O", "8f", 0.1465, 0.1674, 0.8811], ["O", "8f", 0.1823, 0.0046, 0.6351], ["O", "8f", 0.2226, 0.1944, 0.3048]], "relaxed_in": "r²SCAN", "starting_structure": "a calculated one from the Materials Project"}, "ground_state": {"method": "r²SCAN", "program": "dft", "energy_above_hull_meV_per_atom": 0}, "notes_on_the_results": {"notes": ["By their coarse meshes of k-points, the list's energies can be several meV off.", "Spins are opposed in all of the Cu1–Cu2 pairs at 3.00 Å and in none of the Cu3–Cu3 pairs at 3.40 Å.", "This is the lowest state found from 59 collinear starts. The list's distances and energies, per Cu, are from rougher runs with fewer k-points, on the structure relaxed from parallel spins. With the two compared states relaxed and with the full k-points, this state lies 45 meV per Cu below parallel spins. The list leaves out further states, from −37 up.", "Without a U, the gap in r²SCAN of a compound with moments on an open d shell can be several times too narrow."]}}